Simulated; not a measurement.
{"formula": "Tl2SrPu3O12", "space_group": "P-1", "property": "orbital make-up of the electronic states", "method": {"name": "r²SCAN+U (U = 1 eV on Pu), with Löwdin's projections of the states", "program": "dft", "known_error": "We haven't tested it with a U on an f shell, and without a U another choice of orbitals often changes a share by 10 to 60% of itself, and typically moves a centre by 0.1 eV, or by 0.3 for an early metal's d and 0.7 for a metal's p."}, "notes": ["The DFT code projects the states on free atoms' orbitals, made orthogonal by Löwdin's method, and our own script averages over energy, so counts and shares are approximate.", "A shell's centre is the mean energy of the middle 80% of its filled states, over all its element's atoms, and its marks are the means around their 10% and 90% points. Its count includes its share of the bonds, so a formally empty shell has one too.", "What a shell has below the lowest energy that is counted, as in the 2s bands of N, O and F, is left out, so its count can be short.", "Energies are from the valence-band top, and states are counted down to −12 eV, or −17 for Tl 6s. A shell may have gaps between its marks, so its centre is a mean and needn't be a level. Weight in a distant band can pull a mark far out, and the centre too.", "The U lowers the filled states of the shell that it acts on and raises the empty ones, so these figures depend on its size.", "In reality the 5f states of Pu are much changed by spin–orbit coupling and by correlation, which are left out, so their figures are only a rough guide.", "The shares of the highest filled and the lowest empty state are means over any states that are degenerate with them. Those within 0.3 eV can differ, since a flatter band nearby can outweigh that state.", "The rest of the states lies in shells that aren't named, such as most elements' outer s, or in no orbital, as between the atoms. Most metals' empty p shells aren't projected on, so their neighbours' counts and shares take in part of that weight.", "The empty d shell of Sr is projected on for the shares, and not for the counts.", "The d shells of Sr and Pu are wide enough to take in part of the neighbours' states, so their weight in the filled states can be too high.", "These states are calculated without spin–orbit coupling, which would split Tl 6p.", "The remaining notes are on the crystal's structure and ground state.", "With spin–orbit coupling a gap in r²SCAN+U is usually too narrow, so it needn't be nearer the real one than the gap without.", "r²SCAN+U can choose the wrong magnetic order, or give one to a crystal that really has none.", "With a U, an order of the f orbitals can distort a crystal far more than it really does."], "caution": "The crystal's structure or ground state is in some doubt; see the notes after the results.", "values": {"filled_shells": {"Tl 6s": {"electrons_per_atom": 1.8, "centre_eV": -2.74, "lower_mark_eV": -4.9, "upper_mark_eV": -0.6}, "Tl 6p": {"electrons_per_atom": 0.4, "centre_eV": -2.87, "lower_mark_eV": -4.5, "upper_mark_eV": -0.8}, "Pu 6d": {"electrons_per_atom": 1.6, "centre_eV": -3.59, "lower_mark_eV": -4.5, "upper_mark_eV": -2.2}, "Pu 5f": {"electrons_per_atom": 4.7, "centre_eV": -2.05, "lower_mark_eV": -3.4, "upper_mark_eV": -0.6}, "O 2p": {"electrons_per_atom": 4.5, "centre_eV": -2.45, "lower_mark_eV": -4.1, "upper_mark_eV": -0.6}}, "shares_within_0.3_eV_of_the_valence_band_top_percent": {"O 2p": 62, "Pu 5f": 23, "Tl 6s": 9, "the rest": 5}, "shares_within_0.3_eV_of_the_conduction_band_bottom_percent": {"Pu 5f": 85, "O 2p": 11, "Pu 6d": 1, "the rest": 3}, "shares_of_the_highest_filled_state_percent": {"O 2p": 47, "Pu 5f": 42, "Tl 6s": 4, "Tl 6p": 1, "the rest": 6}, "shares_of_the_lowest_empty_state_percent": {"Pu 5f": 87, "O 2p": 9, "Sr 4d": 1, "the rest": 3}, "other_spins_edge_below_the_valence_band_top_eV": 0.01, "other_spins_edge_above_the_conduction_band_bottom_eV": 0.05, "top_and_bottom_have_opposite_spins": false}, "structure": {"cell": {"a": 7.076, "b": 7.082, "c": 7.244, "alpha": 68.2, "beta": 68.08, "gamma": 69.31}, "sites": [["Tl", "2i", 0.4022, 0.4064, 0.3693], ["Sr", "1a", 0, 0, 0], ["Pu", "1b", 0, 0, 0.5], ["Pu", "1c", 0, 0.5, 0], ["Pu", "1d", 0.5, 0, 0], ["O", "2i", 0.107, 0.7394, 0.747], ["O", "2i", 0.1303, 0.146, 0.5487], ["O", "2i", 0.1385, 0.5555, 0.1353], ["O", "2i", 0.2575, 0.2667, 0.8971], ["O", "2i", 0.2676, 0.8916, 0.2391], ["O", "2i", 0.45, 0.871, 0.8525]], "relaxed_in": "r²SCAN+U (U = 1 eV on Pu)", "starting_structure": "a calculated one from the Alexandria database"}, "ground_state": {"method": "r²SCAN+U", "program": "dft", "energy_above_hull_meV_per_atom": 171, "magnetic_order": "ferrimagnetic", "kind_of_order_is_decided_in_this_method": false}, "notes_on_the_results": {"notes": ["The remaining notes are on the crystal's structure and ground state.", "The crystal's relaxation began in space group R-3m with 18 atoms in the primitive cell, and didn't keep that symmetry.", "The ground state's moments on plutonium are the spins alone, without the orbital moments that spin–orbit coupling brings. The real moments on plutonium, and their order, may be quite different, or they may vanish.", "The magnetic order is undecided, since the lowest states are too close to rank with confidence.", "The electrons with a U may settle in several states, and this is the lowest that a search found in this cell."]}, "run_times": {"this_property": ["r²SCAN+U single point with density of states, 2 runs (18 atoms, 4×4×4 k-mesh, 9×9×9 k-mesh for the density of states, spin-polarised): 5.2 to 12 min each on 16 vCPUs (Intel Xeon).", "Of these, the runs added for the analysis of the shells (methods run: r²SCAN+U) used 84 vCPU-minutes.", "Of these, the runs added for the analysis of the band edges (methods run: r²SCAN+U) used 3.3 vCPU-hours.", "A calculation may also rest on runs that weren't added for it."]}}